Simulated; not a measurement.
{"formula": "Mg3MoN4", "space_group": "Pmn2_1", "property": "core-level binding energy in X-ray photoemission", "of": {"line": "Mo 3d5/2"}, "method": {"name": "HSE06 without the valence electrons' spin–orbit coupling, with a core electron taken out of one atom in a supercell of 64 atoms, and the valence electrons relaxed (ΔSCF)", "program": "dft", "known_error": "In our tests without moments, this calculation in HSE06 put 15 measured lines of elements past Ti too low by 0.4 to 2.8 eV, so only differences between one element's crystals should be set against measurements."}, "notes": ["The hole leaves the supercell charged. The DFT code adds 0.46 eV for its periodic images, with the electrons' permittivity of 4.7 to 5.0 that it gives in r²SCAN.", "Counted from the valence band's top, an energy tells as much of that top as of the atom's charge, and a spectrum that is counted from the Fermi level would lie higher.", "The energies are the calculation's own, with no measured line to set their scale. In the supercell, the DFT code's search for a lower state of the electrons was off. Satellites, vibrations and surfaces are left out.", "The remaining notes are on the crystal's structure and ground state.", "The gap in r²SCAN is typically 20 to 30% too narrow, by our tests."], "caution": "The crystal's structure or ground state is in some doubt; see the notes after the results.", "values": {"binding_energy_from_the_valence_band_top_eV": 227.52, "counted_from": "the valence band's top"}, "structure": {"cell": {"a": 6.726, "b": 5.816, "c": 5.229}, "sites": [["Mg", "2a", 0, 0.1612, 0], ["Mg", "4b", 0.2476, 0.3309, 0.4993], ["Mo", "2a", 0, 0.8293, 0.4906], ["N", "2a", 0, 0.1351, 0.5969], ["N", "2a", 0, 0.8266, 0.1381], ["N", "4b", 0.2305, 0.6774, 0.5976]], "relaxed_in": "r²SCAN", "starting_structure": "a calculated one from the Materials Project"}, "ground_state": {"method": "r²SCAN", "program": "dft", "energy_above_hull_meV_per_atom": 0, "magnetic_order": "none"}, "notes_on_the_results": {"notes": ["The same calculation in plain r²SCAN gives 229.25 eV. Part of that difference is the core's own, and alike in all of the element's crystals.", "The remaining notes are on the crystal's structure and ground state.", "Learned potentials relaxed some other structures of this formula and put them higher, and DFT didn't calculate them, so one may still be lower."]}, "run_times": {"this_property": ["HSE06 single point (16 atoms, 32 k-points): 15 s on 16 vCPUs (AMD EPYC).", "r²SCAN DFPT permittivity and Born charges with their ground state (16 atoms, 48 k-points, further k-points of its own for the field's response): 12 s on 16 vCPUs (AMD EPYC).", "pydefect, image-charge correction: 2 s on 4 vCPUs (Intel Xeon).", "HSE06 ΔSCF core-level binding energy from a ground state and a spin-polarised core-hole run (64 atoms, 8 k-points): 18 min on 16 vCPUs (AMD EPYC).", "r²SCAN single point (16 atoms, 32 k-points): 9 s on 4 vCPUs (AMD EPYC).", "r²SCAN ΔSCF core-level binding energy from a ground state and a spin-polarised core-hole run (64 atoms, 8 k-points): 48 s on 16 vCPUs (AMD EPYC).", "Together these used 5.1 vCPU-hours."]}}